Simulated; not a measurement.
{"formula": "LaIn3Se6", "space_group": "P2_1/m", "property": "refractive index and optical absorption", "method": {"name": "r²SCAN+rVV10 by independent particles, moved to HSE06's gap, without excitons, local fields, phonons or spin–orbit coupling", "program": "dft", "known_error": "In our tests on 54 crystals with direct gaps over 1.2 eV, it missed the refractive index measured below the gap by 3% on average, while Abbe numbers were about a quarter too high, and absorption near the edge was often only half the measured."}, "notes": ["r²SCAN+rVV10 misplaces the f levels of La, so the transitions from or to them are unreliable.", "The onsets share the error of HSE06's gap. In our tests on 150 semiconductors to which it gave 1 to 4 eV, HSE06 missed the measured gap by 0.3 eV on average, and was up to about 1 eV too narrow in ionic ones."], "caution": "Some of these results are doubtful; see the notes after them.", "structure": {"cell": {"a": 11.528, "b": 4.077, "c": 11.838, "beta": 113.28}, "sites": [["La", "2e", 0.2107, 0.25, 0.0582], ["In", "2e", 0.3319, 0.25, 0.4503], ["In", "2e", 0.6019, 0.25, 0.1712], ["In", "2e", 0.9771, 0.25, 0.704], ["Se", "2e", 0.1024, 0.25, 0.4552], ["Se", "2e", 0.2362, 0.25, 0.7928], ["Se", "2e", 0.5569, 0.25, 0.3909], ["Se", "2e", 0.5812, 0.25, 0.926], ["Se", "2e", 0.754, 0.25, 0.7324], ["Se", "2e", 0.9656, 0.25, 0.1065]], "relaxed_in": "r²SCAN+rVV10", "starting_structure": "a calculated one from the Alexandria database"}, "values": {"refractive_index_at_long_wavelengths": 3.08, "electronic_permittivity": 9.51, "refractive_index_at_589_nm": 3.47, "refractive_index_at_589_nm_by_polarisation": {"along b": 3.42, "at 43° from c": 3.45, "at 19° from a": 3.55}, "birefringence_at_long_wavelengths": 0.143, "birefringence_at_589_nm": 0.125, "abbe_number": null, "onset_of_direct_absorption_at_1_per_μm_eV": 1.27, "onset_above_band_gap_eV": 0.27, "onset_of_direct_absorption_at_10_per_μm_eV": 2.23, "direct_absorption_at_589_nm_per_μm": 7.5, "efficiency_of_an_ideal_solar_cell_0.5_μm_thick_by_direct_absorption_percent": 24.7}, "ground_state": {"method": "r²SCAN+rVV10", "program": "dft", "energy_above_hull_meV_per_atom": 24, "magnetic_order": "none"}, "notes_on_the_results": {"notes": ["Every transition is moved up by 0.31 eV, which makes the least direct gap 1.10 eV, as in HSE06. The band gap in HSE06 is 1.00 eV, and without phonons nothing is absorbed between the two.", "The transition across r²SCAN+rVV10's least direct gap, at Γ, is allowed: its Kane energy 2|p|²/m is 2.12 eV, as a mean over polarisations.", "Some polarisation reaches 1 per μm at 1.13 eV, and at 1.70 eV all of them do, a spread of 0.58 eV. The first polarisation lies at 31° from c and the last along b, 90° apart.", "Up to 8 eV, the mean ε₂, smoothed by 0.1 eV, has a peak of 14 at 5.2 eV.", "Light of 589 nm lies above the direct gap, so the index there is the real part of a complex one, which we haven't tested and which can change fast with the wavelength. The mean index rises by 0.2061 from 656 to 486 nm, for an Abbe number of 12.0, which doesn't count, since the crystal absorbs at or near those wavelengths.", "Sunlight (AM1.5G) offers 48.1 mA/cm² above the band gap of 1.00 eV, of which a film 500 nm thick on a mirror, with no reflection at its front, absorbs 38.0 by direct transitions. With only the radiative loss of a perfect absorber with that gap, a film's efficiency would be 24.7%.", "The remaining notes are on the crystal's structure and ground state.", "At its size, the gap in r²SCAN+rVV10 is typically 20 to 40% too narrow, by our tests, and can be under half the real one."]}, "run_times": {"this_property": ["HSE06 single point with band energies (20 atoms, 48 k-points, bands at 4 k-points): 57 s on 32 vCPUs (AMD EPYC).", "r²SCAN+rVV10 single point with independent-particle optics (20 atoms, 81 k-points, 263 bands, k·p interpolation between the k-points): 67 s on 16 vCPUs (AMD EPYC).", "r²SCAN+rVV10 single point with independent-particle optics (20 atoms, 81 k-points, 1 k-point for the optics, 54 empty bands): 36 s on 16 vCPUs (AMD EPYC).", "Together these used 58 vCPU-minutes."]}}